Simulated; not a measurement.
{"material": "amorphous Fe₆₅Co₁₇Nb₁₃Zr₅", "nominal_atomic_percent": {"Co": 17.0, "Fe": 65.0, "Nb": 13.0, "Zr": 5.0}, "how_its_cells_were_made": "The learned potential PET-OMat-S 1.0 cooled 4 melts of about 100 atoms (starting temperature 1700 to 1900 K) at 14 to 15 K/ps, with its pressure corrected to DFT's, to 45% of their starting temperature, and then to 300 K in a few ps. VASP, in r²SCAN at one k-point, with collinear spin from a ferromagnetic start, then relaxed each glass's atoms and volume at 0 K. So fast a quench leaves more disorder than a real glass has, and the composition may really crystallise or unmix.", "cell": "Number 4 of 4. One cell's values scatter about the glass's.", "atoms_in_the_cell": {"Co": 17, "Fe": 65, "Nb": 13, "Zr": 5}, "structure": {"method": "A learned potential's quench, relaxed in r²SCAN by VASP.", "cubic_cell_side_angstrom": 10.94, "positions_angstrom": {"Co": [[1.19, 5.53, 10.34], [6.34, 10.49, 6.74], [10.14, 8.25, 2.03], [2.16, 3.48, 2.97], [3.23, 4.2, 9.92], [1.58, 10.84, 0.47], [0.43, 4.9, 4.74], [7.48, 6.31, 0.15], [5.22, 5.37, 10.63], [0.63, 5.58, 2.15], [9.96, 10.57, 1.34], [0.53, 9.31, 7.22], [2.81, 1.27, 2.02], [2.25, 7.76, 6.0], [4.46, 3.19, 1.21], [6.46, 1.64, 0.25], [1.1, 3.45, 8.99]], "Fe": [[4.31, 6.49, 5.86], [7.5, 9.55, 8.91], [5.36, 3.15, 9.69], [2.09, 10.04, 5.41], [3.4, 2.96, 7.98], [8.27, 7.27, 9.2], [6.99, 4.99, 8.8], [6.07, 5.64, 1.84], [3.46, 9.08, 10.08], [1.67, 7.85, 8.66], [2.53, 5.44, 4.53], [10.69, 3.37, 3.16], [7.89, 8.66, 0.47], [5.78, 7.56, 9.7], [5.07, 9.75, 8.45], [10.4, 2.54, 5.46], [8.68, 6.03, 7.24], [3.38, 6.62, 9.96], [7.04, 9.34, 4.84], [4.75, 5.27, 8.13], [4.57, 9.18, 5.62], [7.1, 3.89, 0.22], [5.67, 9.38, 2.83], [5.07, 0.85, 1.96], [4.18, 3.96, 6.0], [0.0, 6.69, 6.24], [5.93, 2.85, 7.42], [3.54, 9.88, 1.46], [8.35, 0.22, 10.59], [6.32, 2.97, 5.04], [6.49, 5.18, 6.11], [9.1, 9.57, 3.77], [7.73, 7.64, 2.64], [0.48, 1.61, 1.79], [6.47, 2.99, 2.48], [10.72, 4.45, 7.15], [9.93, 0.95, 3.52], [10.09, 2.29, 7.81], [3.91, 7.71, 7.88], [8.22, 7.19, 5.15], [10.86, 3.88, 0.68], [9.9, 6.61, 0.37], [8.97, 2.22, 1.19], [2.01, 2.91, 0.44], [7.35, 5.19, 3.81], [9.66, 0.04, 8.26], [6.35, 0.81, 8.84], [2.93, 9.9, 7.61], [9.11, 4.76, 5.22], [9.83, 6.49, 3.62], [4.77, 7.67, 1.07], [1.19, 7.24, 3.68], [4.1, 2.35, 3.82], [1.62, 1.41, 4.34], [5.93, 7.21, 4.24], [5.95, 0.62, 4.37], [10.62, 6.6, 8.69], [10.68, 10.94, 5.58], [1.9, 3.28, 5.8], [10.79, 8.6, 5.0], [8.39, 2.77, 3.84], [3.71, 10.74, 3.76], [8.23, 3.58, 7.05], [8.03, 2.37, 9.29], [1.3, 10.28, 9.21]], "Nb": [[9.03, 8.86, 6.88], [9.43, 4.52, 9.52], [4.07, 1.03, 6.24], [6.38, 7.62, 7.1], [2.23, 5.46, 7.49], [8.79, 4.81, 1.91], [5.82, 10.06, 0.04], [4.78, 4.85, 3.74], [10.77, 1.47, 10.18], [7.58, 0.24, 2.37], [3.07, 5.39, 1.43], [1.34, 1.17, 7.35], [3.52, 7.85, 3.44]], "Zr": [[10.18, 9.06, 10.04], [1.05, 10.05, 2.99], [8.18, 1.01, 6.07], [1.63, 7.86, 0.78], [3.52, 1.03, 9.98]]}}, "density": {"method": "The volume that VASP's r²SCAN gave after the learned potential's quench.", "known_error": "Against 31 measured amorphous metals it was 3% high on average, and its root-mean-square error in a change was 9%.", "g_per_cm3": 7.99}}